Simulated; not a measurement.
{"formula": "MgNbVO6", "space_group": "P4_2nm", "property": "large polarons", "method": {"name": "r²SCAN, by Fröhlich's model and Feynman's solution of it, from the band masses, the Born charges and the vibrations at Γ", "program": "dft", "known_error": "In our tests on six simple semiconductors and halides, the electrons' coupling lay within 20% of the value that follows from measurements in five (listed by Devreese, arXiv:cond-mat/0004497) and was half of it in CuCl (whose measured phonon we took from memory), and holes, edges of d or f bands and compounds of Pb, Bi or Po weren't tested."}, "notes": ["The remaining notes are on the crystal's structure and ground state.", "The gap in r²SCAN is typically 20 to 30% too narrow, by our tests."], "caution": "Some of these results are doubtful; see the notes after them.", "values": {"electron_frohlich_coupling": null, "electron_polaron_binding_meV": null, "electron_polaron_mass_m_e": null, "hole_frohlich_coupling": null, "hole_polaron_binding_meV": null, "hole_polaron_mass_m_e": null, "mean_longitudinal_polar_phonon_meV": null}, "structure": {"cell": {"a": 4.641, "c": 8.901}, "sites": [["Mg", "2a", 0, 0, 0], ["Nb", "2a", 0, 0, 0.3316], ["V", "2a", 0, 0, 0.6673], ["O", "4c", 0.1865, 0.1865, 0.5166], ["O", "4c", 0.198, 0.198, 0.824], ["O", "4c", 0.2104, 0.2104, 0.1809]], "relaxed_in": "r²SCAN", "starting_structure": "a calculated one from the Alexandria database"}, "ground_state": {"method": "r²SCAN", "program": "dft", "energy_above_hull_meV_per_atom": 101, "magnetic_order": "none"}, "notes_on_the_results": {"notes": ["A vibration at Γ is imaginary, at 235i cm⁻¹, so the crystal would distort. That vibration's kinetic energy is 43% V, 33% Nb and 22% O. The model can't be solved with that vibration. ε∞, which doesn't depend on the vibrations, is 7.17."]}, "run_times": {"this_property": ["r²SCAN DFPT Γ-point phonons, permittivity and Born charges with their ground state (18 atoms, 128 k-points, further k-points of its own for the field's response): 72 s on 16 vCPUs (Intel Xeon).", "r²SCAN single point with band energies (18 atoms, 75 k-points, bands at 49 k-points): 15 s on 4 vCPUs (AMD EPYC).", "Together these used 20 vCPU-minutes."]}}